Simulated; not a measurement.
{"formula": "Pd3Au2Ge", "space_group": "Cmmm", "property": "electric field gradients and quadrupole couplings", "method": {"name": "r²SCAN", "program": "our DFT code", "known_error": "These runs use's own PAW data, which differ from the ground state's."}, "notes": ["The gradients are for atoms at rest. Vzz is the tensor's principal value of largest size. A coupling is the size of eQVzz/h, for the isotope's tabulated quadrupole moment Q (Stone, IAEA, INDC(NDS)-0833, 2021). A site's number counts its element's sites in the structure's order.", "Spin–orbit coupling is left out, which can move the gradients at and beside Au. In our tests it moved some heavy elements' by next to nothing, and Bi's in Bi₂Se₃ by over half."], "caution": "Some of these results are doubtful; see the notes after them.", "values": {"sites": {"Pd1": {"Vzz_1e21_V_per_m2": -5.01, "asymmetry": 0.86, "isotope": "105Pd", "quadrupole_coupling_size_MHz": 79.9, "highest_NQR_line_MHz": 21.6}, "Pd2": {"Vzz_1e21_V_per_m2": -4.1, "asymmetry": 0.04, "isotope": "105Pd", "quadrupole_coupling_size_MHz": 65.4, "highest_NQR_line_MHz": 19.6}, "Au1": {"Vzz_1e21_V_per_m2": 6.55, "asymmetry": 0.6, "Vzz_axis": "along b", "isotope": "197Au", "quadrupole_coupling_size_MHz": 86.7, "highest_NQR_line_MHz": 45.8}, "Au2": {"Vzz_1e21_V_per_m2": -7.58, "asymmetry": 0.32, "Vzz_axis": "along c", "isotope": "197Au", "quadrupole_coupling_size_MHz": 100, "highest_NQR_line_MHz": 51.0}, "Au3": {"Vzz_1e21_V_per_m2": -3.03, "asymmetry": 0.06, "Vzz_axis": "along b", "isotope": "197Au", "quadrupole_coupling_size_MHz": 40.1, "highest_NQR_line_MHz": 20.1}, "Ge": {"Vzz_1e21_V_per_m2": -2.86, "asymmetry": 0.52, "isotope": "73Ge", "quadrupole_coupling_size_MHz": 13.5, "highest_NQR_line_MHz": 2.21}}}, "structure": {"cell": {"a": 4.26, "b": 12.827, "c": 6.939}, "sites": [["Pd", "4k", 0, 0, 0.2594], ["Pd", "8n", 0, 0.3231, 0.2836], ["Au", "2b", 0.5, 0, 0], ["Au", "2c", 0.5, 0, 0.5], ["Au", "4i", 0, 0.1667, 0], ["Ge", "4j", 0, 0.1545, 0.5]], "relaxed_in": "r²SCAN", "starting_structure": "a calculated one from the Alexandria database"}, "ground_state": {"method": "r²SCAN", "program": "our DFT code", "energy_above_hull_meV_per_atom": 80, "magnetic_order": "none"}, "notes_on_the_results": {"notes": ["By Löwdin's projections in our DFT code, Au1's d orbitals hold 9.78 electrons, and dxy + dx²−y² − (dxz + dyz)/2 − dz² is −0.02, with z along the axis of Vzz; Au2's d orbitals hold 9.70 electrons, and dxy + dx²−y² − (dxz + dyz)/2 − dz² is −0.05, with z along the axis of Vzz; Au3's d orbitals hold 9.76 electrons, and dxy + dx²−y² − (dxz + dyz)/2 − dz² is 0.00, with z along the axis of Vzz. These counts move charge from anions to cations, so they compare only between sites with like neighbours, and to about 0.03 electron. A positive imbalance makes Vzz more positive, but uneven p orbitals, which aren't counted, often outweigh it.", "The gradient at Pd1 and Pd2 is what is left of large parts that cancel. In our repeats of gradients over 0.3 × 10²¹ V/m² that passed our other checks, our DFT code's and VASP's sizes differed by over a quarter at 3 of 36 sites of Pd.", "The gradient at Au1, Au2 and Au3 is less sure than the known error says. Those of linear gold(I) were 11 to 38% too small, and those of square-planar gold(III) up to 1.9 mm/s off, most of all where the measured one is near zero.", "At Pd1, Pd2 and Ge, a coarser mesh of k-points may change the gradient by up to a quarter, or by 0.04 × 10²¹ V/m² where it is small.", "Where the asymmetry is near 1, Vzz's sign and axis say little."]}, "run_times": {"this_property": ["Our DFT code, r²SCAN single point with electric field gradients (12 atoms, 1,050 k-points): 56 s on 4 vCPUs (Intel Xeon).", "Our DFT code, r²SCAN single point with electric field gradients on a coarser k-mesh as a check (12 atoms, 480 k-points): 75 s on 4 vCPUs (Intel Xeon).", "Our DFT code, r²SCAN single point (12 atoms, 480 k-points): 29 s on 16 vCPUs (Intel Xeon).", "Together these used 16 vCPU-minutes."]}}